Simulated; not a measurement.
{"material": "amorphous Sn₇₂Si₂₈ oxide", "nominal_atomic_percent": {"O": 66.67, "Si": 9.33, "Sn": 24.0}, "how_its_cells_were_made": "The learned potential PET-MAD-S 1.6 cooled 6 melts of about 100 atoms (starting temperature 3400 to 4000 K) at 76 to 87 K/ps, with its pressure corrected to DFT's, to 45% of their starting temperature, and then to 300 K in a few ps. VASP, in r²SCAN+rVV10 without spin, then relaxed each glass's atoms and volume at 0 K. Springs kept the hot anions from pairing. So fast a quench leaves more disorder than a real glass has, and the composition may really crystallise or unmix.", "cells": 6, "density": {"method": "The volume that VASP's r²SCAN+rVV10 gave after the learned potential's quench.", "known_error": "It was 4% from the measured density (root mean square) in 45 oxide glasses and dense films.", "g_per_cm3": 5.17}, "thermal_conductivity": {"method": "Calculated by the harmonic theory of Allen and Feldman, in r²SCAN+rVV10 without spin, by our plane-wave PAW DFT code. That relaxed each cell's atoms again at its volume, to 0.003 eV/Å, and found its force constants by perturbation theory, at 500 eV and Γ. They were interpolated to 4×4×4 wavevectors, with the long-ranged forces of the Born charges. A mode's diffusivity sums its couplings to the others by the heat flux, and we gave that sum's delta function a Gaussian's standard deviation of 1.2 meV, which is four spacings of the lower half of the modes. The modes have Bose–Einstein statistics, and the structure is frozen at every temperature. Anharmonicity, the long free paths of sound waves, any electrons' heat and a film's interfaces are left out.", "known_error": "It usually reads low, and it failed its check on films. For about 55 bulk oxide glasses at room temperature, it gave a median 0.8 of the measured value, and 0.65 to 1.1 for eight in ten. About a quarter of those were measured as diffusivities, which we multiplied by our own heat capacities. For 19 oxide and nitride films the median was 0.8 too, but that range was 0.5 to 1.6, and it predicted the changes between one laboratory's films no better than assuming none. In–Zn and In–Ga–Zn oxides read 0.45 to 0.75, and no oxide of Hf or Zr could be checked. Other temperatures are nearly unchecked, and the cold values can be much lower still, as Si₃N₄'s was at 100 K.", "numerical_tests": "In tests on three to fourteen oxide cells each, other k-points, a higher cutoff or HSE06 moved the value at 300 K by under 2%. Twice the atoms moved Al₂O₃'s by 2%, and SiO₂'s by −1 ± 8%. VASP's force constants, with our own sum, agreed within 3% in two cells.", "at_300_k_w_per_m_k": 0.619, "its_standard_error_over_the_cells": 0.02, "by_cell_at_300_k_w_per_m_k": {"1": 0.544, "2": 0.666, "3": 0.657, "4": 0.57, "5": 0.634, "6": 0.645}, "thermal_diffusivity_at_300_k_mm2_per_s": 0.284, "by_temperature_w_per_m_k": {"100 K": 0.355, "150 K": 0.462, "200 K": 0.534, "250 K": 0.584, "300 K": 0.619, "400 K": 0.664, "500 K": 0.69, "600 K": 0.706}}, "minimum_thermal_conductivity": {"method": "Cahill and Pohl's formula, for comparison, with the speeds of sound from Voigt's averages of VASP's r²SCAN+rVV10 elastic constants. For those a learned potential proposed how the ions follow a strain.", "known_error": "For about 75 oxides and nitrides, the value at 300 K was a median 1.0 times the measured one, and 0.7 to 1.6 for eight in ten. Such cells' Young's moduli average about a fifth under the measured ones, so the speeds are probably a tenth low.", "longitudinal_and_transverse_speeds_km_per_s": [4.88, 2.65], "at_300_k_w_per_m_k": 0.9, "at_high_temperature_w_per_m_k": 1.0}, "thermodynamics": {"method": "Our harmonic sums over the same r²SCAN+rVV10 modes of our DFT code, at constant volume.", "known_error": "They weren't checked against measurements. They leave out anharmonicity, expansion, the glass transition and the configurational entropy.", "heat_capacity_j_per_g_k": {"100 K": 0.173, "150 K": 0.258, "200 K": 0.327, "250 K": 0.38, "300 K": 0.422, "400 K": 0.478, "500 K": 0.513, "600 K": 0.535}, "vibrational_entropy_at_300_k_j_per_k_and_mole_of_atoms": 18.4, "zero_point_energy_mev_per_atom": 78.5}, "vibrations": {"method": "Our sums over the same harmonic r²SCAN+rVV10 modes and Allen–Feldman diffusivities of our DFT code, with the cells pooled. A participation ratio is 1 where all atoms share a mode's energy equally.", "known_error": "They weren't checked against measurements. In four cells of various glasses, VASP's wavenumbers agreed within about 5 cm⁻¹ (root mean square). So small a cell describes the lowest band poorly, and overstates a localised mode's participation ratio.", "columns": ["per cent of the modes", "their mean diffusivity in mm²/s", "per cent of the conductivity at 300 K", "their mean participation ratio at Γ", "per cent of the infrared intensity at Γ, by the Born charges of every cell"], "by_wavenumber_per_cm": {"0 to 100": [8.5, 0.582, 24.5, 0.26, 0.8], "100 to 200": [17.5, 0.386, 32.3, 0.34, 4.6], "200 to 300": [15.3, 0.269, 18.4, 0.38, 8.3], "300 to 400": [11.9, 0.179, 8.5, 0.3, 10.2], "400 to 500": [11.4, 0.165, 6.5, 0.25, 14.0], "500 to 600": [10.8, 0.176, 5.5, 0.23, 14.8], "600 to 700": [7.8, 0.14, 2.6, 0.16, 9.1], "700 to 800": [4.9, 0.072, 0.7, 0.08, 5.9], "800 to 900": [3.7, 0.061, 0.3, 0.06, 8.0], "900 to 1000": [4.0, 0.088, 0.4, 0.07, 10.3], "1000 to 1100": [3.3, 0.106, 0.3, 0.06, 11.2], "1100 to 1200": [0.8, 0.104, 0.1, 0.04, 2.8], "1200 to 1300": [0.1, 0.012, 0.0, 0.02, 0.2]}}, "dielectric_response": {"method": "Perturbation theory in r²SCAN+rVV10 by our DFT code, on a shifted 2×2×2 mesh, with the ions' part from the harmonic modes at Γ. One soft mode can dominate that part in a cell, so these are medians over every cell.", "known_error": "These weren't themselves checked against measurements. In 356 oxide cells both constants were a median 2% above those of a method in VASP, whose static constant erred by about 25% against measured oxides. That one was 1.6 to 1.8 times too high for five of nine films with much La or Zr, and only 0.4 to 0.6 of the four highest measured constants, those of Nb₂O₅, SrTa₂O₆, LaLuO₃ and a bismuth borate.", "electronic_dielectric_constant": 3.57, "static_dielectric_constant": 10.9, "mean_born_charges_e": {"O": -1.9, "Si": 3.41, "Sn": 3.96}}, "run_times": ["r²SCAN+rVV10 relaxation, perturbation theory with a field and Allen–Feldman sums in our DFT code, 6 runs (99 to 102 atoms): 497 to 710 s each on 16 vCPUs (AMD EPYC)."]}